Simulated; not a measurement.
{"step": "CH3C(CH2)C(CH3)CH2O* → dmbd* + O*", "abbreviations": {"dmbd": "2,3-dimethylbutadiene, C6H10"}, "face": "Ru(10-15)", "about": "Part of a network of reactions for the thermal atomic layer deposition of Ru on itself. The slab was cut from the crystal at rev-vdW-DF2's lattice (a = 2.711, c = 4.276 Å), and is 7.2 Å thick, with its lowest 50% of atoms held. It has narrow (0001) terraces, between steps of both close-packed sorts. In rev-vdW-DF2's tests of this slab with Cl, CO and an adatom, a finer k-mesh than the energies' moved an energy of adsorption by up to 0.01 eV (0.6%), a wider cell (where the site was the same) by 0.01 eV (0.6%), and more held layers by 0.13 eV (7.0%), where the percentages are of those energies' mean size.", "method": "Plane-wave PAW DFT in our DFT code. rev-vdW-DF2 made the structures and vibrations, from starts that learned potentials proposed, and r²SCAN+rVV10, optB88-vdW and RPBE are single points on those structures. optB88-vdW is close kin to rev-vdW-DF2, so their agreement shows little, and RPBE has no dispersion, so it binds large fragments too weakly. A star marks what is adsorbed. Each fragment is alone in its cell on a clean face, where a film that grows is crowded and rough. Energies are electronic, with no zero-point energy unless they say so. The slab is Ru80, with its lowest 40 atoms held, in a cell of 1.35 nm² by 25 Å, with a dipole correction. Its k-mesh is 2×2 shifted for structures and 3×3 for energies, which are extrapolated from a Gaussian smearing of 0.2 eV. Each energy had a search for lower electronic states. rev-vdW-DF2's also tested for a magnet, and the other methods have spin only where it found one. Wavenumbers are with the slab held still, so by the reduced mass the stretch of a bond to one of its atoms is too low, by up to about half where that atom is much the lighter. Reactants and products are each at their lowest found, and apart, from runs that aren't among those timed here. Atoms count as bonded within 1.22 times the sum of their covalent radii plus 0.1 Å, and hollows of different stacking aren't told apart.", "search": "The learned potential PET-MAD began 18 scans and 40 guesses with the bonds half made, and refined the lowest, which it also tried at 24 other places. Another learned potential climbed from 32 copies of the lowest tops. DFT tried 3 of the lowest paths, and a lower one may exist. Moves between sites and conformers are taken to be faster than the step. One calculator jumped between all these structures, which is the likely cause of any warning on its trajectory's energy.", "known_errors": ["Against 15 barriers of small molecules on Ru, Rh, Ir and NiAl, derived from measurements (three are those of functionals that match molecular beams, one of them RPBE), the mean absolute error was 0.41 eV (46% of the mean size) in rev-vdW-DF2, 0.50 (55%) in r²SCAN+rVV10, 0.35 (39%) in optB88-vdW and 0.16 (18%) in RPBE. On average rev-vdW-DF2 put the 7 from the gas 0.56 eV (77%) too low, the 5 splittings on the surface 0.29 eV (31%) too low and the 3 recombinations 0.28 eV (22%) too high. In rev-vdW-DF2, 29 differences between them of over 0.2 eV (0.87 on average) were 58% off, and 86% had the right sign. So rev-vdW-DF2 missed our pass mark (0.2 eV and 25%, with differences under 50% off and 85% right in sign). RPBE met it. Trends between faces are barely tested. No measured case had a halogen, a precursor or a large ligand, or was on Mo or a silicide.", "A random 162 steps were searched again on PET-MAD alone, about three times as hard and from another seed. In rev-vdW-DF2 its top was over 0.1 eV lower (about 14% of a typical barrier) in 24, and that much higher in 11. Only 10 of the lower ones were converged saddles that lead to the products, and those were at most 0.5 eV lower.", "As a test of the program alone, VASP made r²SCAN+rVV10 single points on the same structures for 1099 steps of smaller fragments without spin. Its barriers differed from our DFT code's by a mean 0.004 eV (0.6% of their mean size), and by at most 0.03."], "outcome": "The top is a saddle that was converged on DFT's forces, with a negative curvature along its mode. DFT relaxations from its two sides gave the structures before and after it. Those could stop at 0.05 eV/Å, so either may be a shelf and no true minimum.", "top_above_the_reactants_eV": {"rev-vdW-DF2": 0.74, "r²SCAN+rVV10": 0.78, "optB88-vdW": 0.74, "RPBE": 0.88, "range": "0.14 eV, 18% of their mean size (0.04 eV without RPBE)"}, "reaction_energy_eV": {"rev-vdW-DF2": -1.27, "r²SCAN+rVV10": -1.4, "optB88-vdW": -1.21, "RPBE": -1.2, "range": "0.20 eV, 16% of their mean size (0.19 eV without RPBE)", "signs": "agree"}, "rates": {"about": "By transition-state theory, at kT/h over the highest in free energy of the top and the two sides, with no tunnelling, diffusion or count of equivalent paths. Where two fragments meet, a constant is per site, and is to be multiplied by both coverages. The adsorbate's atoms vibrate harmonically on a rigid slab, with imaginary modes and those under 50 cm⁻¹ raised to that, which understates the entropy of what is loosely bound.", "°C": [200, 300, 400], "forward": {"rev-vdW-DF2_zero_point_change_to_the_top_eV": -0.05, "rev-vdW-DF2_prefactor_over_the_top_at_300_°C_per_s": "6.5e+12", "log10_rate_constant_per_s": {"rev-vdW-DF2": [5.3, 6.7, 7.7], "r²SCAN+rVV10": [5.0, 6.4, 7.4], "optB88-vdW": [5.3, 6.7, 7.7], "RPBE": [3.9, 5.5, 6.7], "range": [1.4, 1.2, 1.0], "range_without_RPBE": [0.3, 0.3, 0.3]}}, "backward": {"rev-vdW-DF2_zero_point_change_to_the_top_eV": 0.02, "rev-vdW-DF2_prefactor_over_the_top_at_300_°C_per_s": "4.5e+12", "log10_rate_constant_per_s": {"rev-vdW-DF2": [-9.0, -5.2, -2.5], "r²SCAN+rVV10": [-10.8, -6.7, -3.8], "optB88-vdW": [-8.4, -4.7, -2.1], "RPBE": [-9.7, -5.8, -3.0], "range": [2.4, 2.0, 1.7], "range_without_RPBE": [2.4, 2.0, 1.7]}}}, "in_rev-vdW-DF2": {"apart": {"CH3C(CH2)C(CH3)CH2O*": "C to 1 Ru (×3); O to 1 Ru", "dmbd*": "C to 1 Ru (×3); C to 2 Ru", "O*": "O to 2 Ru"}, "along_the_path": {"before": {"eV_against_the_top_on_the_structures_mesh": -0.52, "parting_C14–O17_Å": 1.44, "bonded": "C to 1 Ru (×3); O to 2 Ru"}, "top": {"eV_against_the_top_on_the_structures_mesh": 0.0, "parting_C14–O17_Å": 1.85, "bonded": "C to 1 Ru (×3); O to 3 Ru"}, "after": {"eV_against_the_top_on_the_structures_mesh": -1.69, "parting_C14–O17_Å": 2.69, "bonded": "C to 2 Ru; C to 1 Ru (×3); O to 3 Ru"}}, "at_the_top": {"bonds_to_the_slab_Å": {"C1–Ru(s)": [2.17], "C4–Ru(s)": [2.31], "C9–Ru(s)": [2.23], "O17–Ru(s)": [2.03, 2.12, 2.13]}, "own_bonds_Å": {"C1–C4": 1.43, "C4–C5": 1.52, "C4–C9": 1.48, "C9–C10": 1.52, "C9–C14": 1.44}, "bader_charge_e": -0.82, "bader_charges_e": {"C1": -0.16, "C4": -0.08, "C5": 0.03, "C9": -0.1, "C10": 0.02, "C14": 0.13, "O17": -0.87}, "work_function_eV": {"clean": 4.87, "with_it": 4.24}, "d_band_centre_of_the_bonded_atoms_when_clean_eV": -1.38, "largest_move_of_a_slab_atom_Å": 0.11, "wavenumbers_cm-1": "438i 61 70 102 176 183 223 255 270 307 325 334 375 399 425 434 458 577 680 695 842 859 890 950 978 987 1008 1013 1095 1139 1231 1283 1315 1355 1359 1412 1415 1424 1439 1447 1453 2897 2904 2968 2978 2994 3009 3016 3045 3089 3136", "structure_Å": "C1 0.00 0.00 1.94; H2 -1.07 -0.24 1.94; H3 0.24 0.98 2.36; C4 0.98 -1.03 2.06; C5 2.35 -0.62 2.57; H6 3.18 -1.18 2.10; H7 2.41 -0.80 3.67; H8 2.54 0.44 2.39; C9 0.60 -2.46 2.09; C10 -0.86 -2.81 2.37; H11 -1.02 -3.90 2.25; H12 -1.13 -2.52 3.40; H13 -1.56 -2.32 1.68; C14 1.58 -3.43 2.48; H15 2.57 -3.11 2.80; H16 1.22 -4.34 2.97; O17 2.21 -4.31 0.99; Ru(s) 0.72 -0.25 -0.10; Ru(s) 1.02 -2.89 -0.06; Ru(s) 3.27 -4.08 -0.85; Ru(s) 1.25 -5.71 -0.11"}}, "run_times": ["a search for a fragment's poses with the learned potential PET-MAD (97 atoms): 877 s on 16 vCPUs (AMD EPYC).", "a search for a step's saddles with the learned potential PET-MAD (97 atoms): 1,642 s on 16 vCPUs (AMD EPYC).", "rev-vdW-DF2 search for a saddle and its ends in our DFT code, with the learned potential PET-MAD choosing the steps, 2 runs (97 atoms): 1,265 to 1,377 s each on 16 vCPUs (AMD EPYC, Intel Xeon).", "rev-vdW-DF2 relaxation of a slab in our DFT code (80 atoms): 45 s on 16 vCPUs (AMD EPYC).", "rev-vdW-DF2 single point on a slab in our DFT code, with a search for lower electronic states, 3 runs (80 to 97 atoms): 31 to 648 s each on 16 vCPUs (AMD EPYC).", "r²SCAN+rVV10 single point on a slab in our DFT code, with a search for lower electronic states, 2 runs (80 to 97 atoms): 170 to 837 s each on 16 vCPUs (AMD EPYC, Intel Xeon).", "optB88-vdW single point on a slab in our DFT code, with a search for lower electronic states, 2 runs (80 to 97 atoms): 45 to 79 s each on 16 vCPUs (AMD EPYC).", "RPBE single point on a slab in our DFT code, with a search for lower electronic states, 2 runs (80 to 97 atoms): 39 to 63 s each on 16 vCPUs (AMD EPYC).", "searches for saddles and their ends with a learned potential, and not DFT (97 atoms): 22 s on one shared H100.", "rev-vdW-DF2 force constants of an adsorbate by finite differences in our DFT code, 3 runs (97 atoms): 806 to 1,525 s each on 16 vCPUs (AMD EPYC, Intel Xeon)."]}